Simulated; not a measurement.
{"formula": "Mg2HfTa3N6", "space_group": "C2/m", "property": "plasma frequency and Fermi velocity", "method": {"name": "r²SCAN", "program": "The DFT code and BoltzTraP2 26.3.1", "known_error": "In our tests on 28 metals, its plasma frequencies missed the measured ones by 13% in the median and were mostly too high, most of all in the magnets Fe and FeSn, at 1.7 and 2.6 times the measured."}, "notes": ["BoltzTraP2 interpolated the bands from 1241 irreducible k-points. The sums over the Fermi surface are at 300 K, without spin–orbit coupling. The plasma frequency is Drude's, unscreened. All electrons are taken to have one mean free path λ, which isn't calculated. Correlations that make electrons heavier are left out."], "values": {"plasma_frequency_eV": 3.81, "rms_fermi_velocity_1e5_m_per_s": 4.74, "resistivity_times_mean_free_path_1e-16_ohm_m2": 17.6, "lowest_plasma_frequency_eV": 2.64, "highest_plasma_frequency_eV": 4.67, "resistivity_times_mean_free_path_along_best_axis_1e-16_ohm_m2": 12.4, "resistivity_times_mean_free_path_along_worst_axis_1e-16_ohm_m2": 31.5}, "structure": {"cell": {"a": 5.312, "b": 9.213, "c": 5.467, "beta": 108.57}, "sites": [["Mg", "4g", 0, 0.3346, 0], ["Hf", "2a", 0, 0, 0], ["Ta", "2d", 0, 0.5, 0.5], ["Ta", "4h", 0, 0.1812, 0.5], ["N", "4i", 0.2486, 0, 0.7371], ["N", "8j", 0.2494, 0.1684, 0.2431]], "relaxed_in": "r²SCAN", "starting_structure": "a calculated one from the Alexandria database"}, "ground_state": {"method": "r²SCAN", "program": "dft", "energy_above_hull_meV_per_atom": 110, "magnetic_order": "none"}, "notes_on_the_results": {"notes": ["The plasma frequency is 4.67 eV normal to the bc plane, 3.84 along b and 2.64 along c, with a root mean square of 3.81. On their own k-mesh, these sums have 0.26 states per eV and atom at the Fermi level.", "The resistivity times λ is 12.4 × 10⁻¹⁶ Ω m² normal to the bc plane, 17.2 along b and 31.5 along c, with a harmonic mean of 17.6."]}, "run_times": {"this_property": ["r²SCAN single point with band energies, 5 runs (12 atoms, 360 k-points): from 15 s (bands at 165 k-points) to 29 s (bands at 1,241 k-points) on 16 vCPUs (Intel Xeon), summing to 1.8 min.", "BoltzTraP2, band interpolation and Boltzmann transport, 3 runs (12 atoms, 4 bands): from 3 s (464 irreducible k-points) to 8 s (1,241 irreducible k-points) on 4 vCPUs (AMD EPYC), summing to 15 s.", "Together these used 29 vCPU-minutes."]}}